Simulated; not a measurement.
{"formula": "K2S3", "space_group": "Cmc2_1", "property": "infrared spectrum", "method": {"name": "r²SCAN+rVV10, from the harmonic vibrations at Γ and the Born charges, with the response to a field in r²SCAN", "program": "dft", "known_error": "In our tests of r²SCAN on 200 measured infrared and Raman lines of 41 crystals, half of the frequencies were within 1.6% and nine in ten within 7%, soft ones worst, but no intensity was compared with a measurement."}, "notes": ["By symmetry, the optical modes are 6A2, seen in Raman spectra alone; and 8A1 + 5B1 + 8B2, seen in both Raman and infrared spectra.", "Only a few kinds of bond are examined in naming a mode's motion, so it may also stretch others.", "The lines are at their harmonic, transverse frequencies. Stability away from Γ wasn't calculated. Intensities are areas, averaged over directions and for a mole of the formula as it's written. A relative one has the largest as 100, and is null where symmetry forbids the line. Brackets give the direction of the field that is absorbed. Only the main shares of the kinetic energy are given.", "The remaining notes are on the crystal's structure and ground state.", "The gap in r²SCAN+rVV10 is typically 20 to 30% too narrow, by our tests."], "caution": "The crystal's structure or ground state is in some doubt; see the notes after the results.", "values": {"infrared_active_lines": 21, "strongest_line_cm-1": 446, "its_intensity_km_per_mol": 236, "total_intensity_km_per_mol": 634, "highest_polar_longitudinal_frequency_cm-1": 468, "lines": [{"frequency_cm-1": 64, "symmetry": "A1 (∥ c)", "relative_intensity": 0, "raman_active": true, "kinetic_energy": "S 52%, K 48%"}, {"frequency_cm-1": 74, "symmetry": "A2", "relative_intensity": null, "raman_active": true, "kinetic_energy": "K 60%, S 40%"}, {"frequency_cm-1": 80, "symmetry": "B1 (∥ a)", "relative_intensity": 1, "raman_active": true, "kinetic_energy": "S 52%, K 48%"}, {"frequency_cm-1": 91, "symmetry": "A2", "relative_intensity": null, "raman_active": true, "kinetic_energy": "K 79%, S 21%"}, {"frequency_cm-1": 101, "symmetry": "B1 (∥ a)", "relative_intensity": 22, "raman_active": true, "kinetic_energy": "S 59%, K 41%"}, {"frequency_cm-1": 105, "symmetry": "A2", "relative_intensity": null, "raman_active": true, "kinetic_energy": "S 89%", "motion": "shifts S₃ groups"}, {"frequency_cm-1": 107, "symmetry": "B2 (∥ b)", "relative_intensity": 0, "raman_active": true, "kinetic_energy": "K 65%, S 35%"}, {"frequency_cm-1": 107, "symmetry": "A1 (∥ c)", "relative_intensity": 7, "raman_active": true, "kinetic_energy": "K 81%, S 19%"}, {"frequency_cm-1": 113, "symmetry": "A1 (∥ c)", "relative_intensity": 0, "raman_active": true, "kinetic_energy": "K 98%"}, {"frequency_cm-1": 116, "symmetry": "B2 (∥ b)", "relative_intensity": 8, "raman_active": true, "kinetic_energy": "K 71%, S 29%"}, {"frequency_cm-1": 119, "symmetry": "A2", "relative_intensity": null, "raman_active": true, "kinetic_energy": "S 79%, K 21%", "motion": "turns S₃ groups"}, {"frequency_cm-1": 128, "symmetry": "B2 (∥ b)", "relative_intensity": 4, "raman_active": true, "kinetic_energy": "K 88%"}, {"frequency_cm-1": 129, "symmetry": "A1 (∥ c)", "relative_intensity": 34, "raman_active": true, "kinetic_energy": "K 54%, S 46%"}, {"frequency_cm-1": 138, "symmetry": "B1 (∥ a)", "relative_intensity": 12, "raman_active": true, "kinetic_energy": "S 70%, K 30%", "motion": "turns S₃ groups"}, {"frequency_cm-1": 139, "symmetry": "B2 (∥ b)", "relative_intensity": 4, "raman_active": true, "kinetic_energy": "S 50%, K 50%"}, {"frequency_cm-1": 161, "symmetry": "A1 (∥ c)", "relative_intensity": 2, "raman_active": true, "kinetic_energy": "S 89%", "motion": "turns S₃ groups"}, {"frequency_cm-1": 164, "symmetry": "A2", "relative_intensity": null, "raman_active": true, "kinetic_energy": "S 71%, K 29%", "motion": "turns S₃ groups"}, {"frequency_cm-1": 172, "symmetry": "B1 (∥ a)", "relative_intensity": 10, "raman_active": true, "kinetic_energy": "S 64%, K 36%"}, {"frequency_cm-1": 182, "symmetry": "B2 (∥ b)", "relative_intensity": 35, "raman_active": true, "kinetic_energy": "K 51%, S 49%"}, {"frequency_cm-1": 189, "symmetry": "A1 (∥ c)", "relative_intensity": 2, "raman_active": true, "kinetic_energy": "K 56%, S 44%"}, {"frequency_cm-1": 194, "symmetry": "B2 (∥ b)", "relative_intensity": 6, "raman_active": true, "kinetic_energy": "S 78%, K 22%", "motion": "turns S₃ groups"}, {"frequency_cm-1": 243, "symmetry": "A1 (∥ c)", "relative_intensity": 4, "raman_active": true, "kinetic_energy": "S 94%", "motion": "bends S₃ groups"}, {"frequency_cm-1": 249, "symmetry": "B2 (∥ b)", "relative_intensity": 3, "raman_active": true, "kinetic_energy": "S 92%", "motion": "bends S₃ groups"}, {"frequency_cm-1": 446, "symmetry": "B1 (∥ a)", "relative_intensity": 100, "raman_active": true, "kinetic_energy": "S 100%", "motion": "stretches S–S antisymmetrically"}, {"frequency_cm-1": 448, "symmetry": "A2", "relative_intensity": null, "raman_active": true, "kinetic_energy": "S 100%", "motion": "stretches S–S antisymmetrically"}, {"frequency_cm-1": 459, "symmetry": "B2 (∥ b)", "relative_intensity": 4, "raman_active": true, "kinetic_energy": "S 100%", "motion": "stretches S–S symmetrically"}, {"frequency_cm-1": 462, "symmetry": "A1 (∥ c)", "relative_intensity": 12, "raman_active": true, "kinetic_energy": "S 100%", "motion": "stretches S–S symmetrically"}]}, "structure": {"cell": {"a": 7.263, "b": 9.904, "c": 7.325}, "sites": [["K", "4a", 0, 0.077, 0], ["K", "4a", 0, 0.395, 0.2266], ["S", "4a", 0, 0.2956, 0.6811], ["S", "8b", 0.2298, 0.341, 0.8424]], "relaxed_in": "r²SCAN+rVV10", "starting_structure": "a measured one from the Crystallography Open Database"}, "ground_state": {"method": "r²SCAN+rVV10", "program": "dft", "energy_above_hull_meV_per_atom": 0, "magnetic_order": "none"}, "notes_on_the_results": {"notes": ["The Born charges, as means over directions and each element's atoms, are 1.14 for K and −0.76 for S. A line's dipole needn't follow from the mean Born charges, since their principal values run from −2.01 to 1.41 for S.", "The remaining notes are on the crystal's structure and ground state.", "Learned potentials relaxed some other structures of this formula and put them higher, and DFT didn't calculate them, so one may still be lower."]}, "run_times": {"this_property": ["r²SCAN+rVV10 finite-difference Γ-point phonons with their ground state (10 atoms, 60 k-points): 46 s on 16 vCPUs (AMD EPYC).", "r²SCAN DFPT permittivity and Born charges with their ground state (10 atoms, 60 k-points, further k-points of its own for the field's response): 18 s on 16 vCPUs (AMD EPYC).", "Together these used 17 vCPU-minutes."]}}